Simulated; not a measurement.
{"formula": "InHfTaO6", "space_group": "P-31c", "property": "refractive index and optical absorption", "method": {"name": "r²SCAN by independent particles, moved to HSE06's gap, without excitons, local fields, phonons or spin–orbit coupling", "program": "dft", "known_error": "In our tests on 54 crystals with direct gaps over 1.2 eV, it missed the refractive index measured below the gap by 3% on average, while Abbe numbers were about a quarter too high, and absorption near the edge was often only half the measured."}, "notes": ["The onsets share the error of HSE06's gap. In our tests on 35 oxides of early transition metals to which it gave over 4 eV, HSE06's gap was always wider than the measured one, mostly an edge of absorption, by 1.0 eV on average.", "Coordinates of k are in the reciprocal axes of the conventional cell.", "The remaining notes are on the crystal's structure and ground state.", "In a wide-gap oxide of Ti, V, Nb, Ta, Mo or W, the gap in r²SCAN is typically 0 to 15% below the measured edge of absorption, by our tests."], "values": {"refractive_index_at_long_wavelengths": 2.07, "electronic_permittivity": 4.27, "refractive_index_at_589_nm": 2.11, "refractive_index_at_589_nm_by_polarisation": {"across c": 2.15, "along c": 2.02}, "birefringence_at_long_wavelengths": 0.129, "birefringence_at_589_nm": 0.136, "abbe_number": 35, "onset_of_direct_absorption_at_1_per_μm_eV": 5.24, "onset_above_band_gap_eV": 0.62, "onset_of_direct_absorption_at_10_per_μm_eV": 5.6, "direct_absorption_at_589_nm_per_μm": 0, "efficiency_of_an_ideal_solar_cell_0.5_μm_thick_by_direct_absorption_percent": 0.0}, "structure": {"cell": {"a": 5.307, "c": 9.105}, "sites": [["In", "2b", 0, 0, 0], ["Hf", "2c", "1/3", "2/3", 0.25], ["Ta", "2d", "2/3", "1/3", 0.25], ["O", "12i", 0.013, 0.3541, 0.6331]], "relaxed_in": "r²SCAN", "starting_structure": "a calculated one from the Alexandria database"}, "ground_state": {"method": "r²SCAN", "program": "dft", "energy_above_hull_meV_per_atom": 98, "magnetic_order": "none"}, "notes_on_the_results": {"notes": ["Every transition is moved up by 1.05 eV, which makes the least direct gap 4.80 eV, as in HSE06. The band gap in HSE06 is 4.63 eV, and without phonons nothing is absorbed between the two.", "The transition across r²SCAN's least direct gap, at a point near k = (0.66, −0.33, 0.41), is forbidden or nearly so: its Kane energy 2|p|²/m is under 0.01 eV. The first transition at that point whose mean Kane energy is 1 eV or more lies 1.13 eV higher.", "Direct absorption that is under 1 per μm, but can still matter in a thick piece, begins at the least direct gap of 4.80 eV.", "The polarisations' onsets lie close together: their spread, from where one reaches 1 per μm to where all do, is 0.07 eV.", "Up to 12 eV, the mean ε₂, smoothed by 0.1 eV, has peaks of 7.3 at 6.6 eV and 4.6 at 8.1 eV."]}, "run_times": {"this_property": ["HSE06 single point with band energies (18 atoms, 32 k-points, bands at 2 k-points): 23 s on 16 vCPUs (AMD EPYC).", "r²SCAN single point with independent-particle optics (18 atoms, 75 k-points, 159 bands, k·p interpolation between the k-points): 83 s on 4 vCPUs (Intel Xeon).", "r²SCAN single point with independent-particle optics (18 atoms, 75 k-points, 1 k-point for the optics, 50 empty bands): 22 s on 4 vCPUs (Intel Xeon).", "Together these used 13 vCPU-minutes."]}}